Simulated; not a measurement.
{"formula": "CaAgAu", "space_group": "Pnma", "property": "optical response and colour of a metal", "method": {"name": "r²SCAN", "program": "dft", "known_error": "In our tests on 21 metals, its reflectance near 633 nm missed the measured one by 4 percentage points in the median, but by 19 to 28 in copper, TiN and AuAl₂, and in an earlier test by 38 in VN."}, "notes": ["The spectrum is that of independent particles, without local fields or spin–orbit coupling. The free electrons' damping isn't calculated, but taken as 0.1 eV. The transitions between bands are smeared by 0.1 eV, and their lifetimes, which would smooth peaks and dips, are left out.", "A reflectance is a flat surface's at normal incidence, and the colour is that of its mirror reflection in daylight. They and ε are means over polarisations. The film is free-standing and has that mean ε, and the sunlight is AM1.5G. The sphere is far smaller than the wavelength, and a value for a range is a mean over photon energy.", "r²SCAN puts the filled d bands of Ag and Au too high, so any transitions from them begin too low, in a true metal by some tenths of an eV.", "The lowest plasmon is taken as the first energy at which ε₁ rises through zero with an ε₂ under 2, or under 5 if that zero is sharp. The strongest peak of energy loss can lie far higher. Over 8 eV ε₁ often grazes zero, so the plasmon can be many eV wide, and another zero could have counted. Its energy hasn't been tested against measurement."], "caution": "The crystal's structure or ground state is in some doubt; see the notes after the results.", "structure": {"cell": {"a": 7.28, "b": 4.283, "c": 8.611}, "sites": [["Ca", "4c", 0.0454, 0.25, 0.1869], ["Ag", "4c", 0.1343, 0.25, 0.562], ["Au", "4c", 0.2469, 0.25, 0.8752]], "relaxed_in": "r²SCAN", "starting_structure": "a guess, made by putting other elements into another crystal's structure, and relaxing or resizing it with learned potentials"}, "values": {"unscreened_plasma_energy_of_free_electrons_eV": 4.39, "least_unscreened_plasma_energy_over_polarisations_eV": 4.15, "polarisation_of_plasmon_and_onset": "none, as they are those of the mean ε", "lowest_plasmon_eV": 8.74, "interband_onset_eV": null, "reflectance_percent": {"450 nm": 61, "550 nm": 64, "633 nm": 62, "650 nm": 61}, "permittivity_at_633_nm": {"ε1": -7.3, "ε2": 18}, "interband_ε2": {"0.5 eV": 46, "0.75 eV": 42, "1 eV": 29, "1.25 eV": 22, "1.5 eV": 18, "2 eV": 17, "3 eV": 4.9, "5 eV": 4.7}, "plasmonic_quality_−ε1/ε2_at_633_nm": 0.42, "colour_CIELAB": {"L*": 84, "a*": -3, "b*": 3, "C*": 4}, "sunlight_absorbed_by_an_opaque_piece_percent": 36, "daylight_through_a_10_nm_film_percent": 31, "width_of_hyperbolic_range_eV": 0.0, "absorption_of_a_small_sphere_in_water_um2_per_um3": {"400 to 700 nm": 30, "700 to 1350 nm": 6.1}, "mean_interband_ε2_from_800_to_2500_nm": 31}, "ground_state": {"method": "r²SCAN", "program": "dft", "energy_above_hull_meV_per_atom": 0, "magnetic_order": "none"}, "notes_on_the_results": {"notes": ["The free electrons' plasma energy is 4.39 eV (4.1 along a, 4.5 along b and 4.5 along c). The mean ε₁ first rises through zero at 3.89 eV, but with an ε₂ of 3.9 that is too damped to count as a plasmon. With such a loss a zero counts only if its width is under a fifth of its energy, and this one's width is more than that energy. The lowest zero that is sharp, or has little loss, is the plasmon at 8.74 eV.", "Up to 8 eV, the mean ε₂ of the transitions between bands has a local peak of 5.2 at 5.4 eV. It is already over 1 at 0.3 eV, the lowest energy that is looked at, so no onset is given. A clear window, in which it stays under 1 just above the plasmon, is looked for only where the plasmon lies under 5 eV.", "At 633 nm, depending on the polarisation, it reflects 60% along a, 62% along b and 63% along c, a contrast of 3 points.", "Between 0.5 and 5 eV, a small sphere of it in water absorbs with its most prominent peak at 3.44 eV, where its cross-section for each volume is 83 μm² per μm³ and ε is −2.6 + 3.7i for the polarisation that absorbs most. The sphere's plasmon needs ε₁ near −3.5 and a small ε₂.", "From 4.58 eV to 5.14 eV, ε₁ is negative for one polarisation and positive for another, and that is the widest of several such stretches. But to count as hyperbolic it has to be larger in size than ε₂ in both, and no such range is 0.05 eV wide. Within that stretch it comes nearest at 5.00 eV, where ε is 0.53 + 4.8i along a, −0.23 + 4.7i along b and 1.2 + 4.7i along c.", "The remaining notes are on the crystal's structure and ground state.", "Learned potentials relaxed some other structures of this formula and put them higher, and DFT didn't calculate them, so one may still be lower."]}, "run_times": {"this_property": ["r²SCAN single point with independent-particle optics (12 atoms, 250 k-points, 196 bands, k·p interpolation between the k-points): 3.2 min on 4 vCPUs (AMD EPYC)."]}}